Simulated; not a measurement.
{"formula": "ScHfN2", "space_group": "R-3m", "property": "surface energy and work function", "of": {"face": "(0 0 0 1)", "termination": "half a plane of Sc, with N at 1.33 Å beneath it as cut"}, "method": {"name": "r²SCAN on a slab", "program": "dft", "known_error": "In our r²SCAN tests, work functions were 0.2 eV too low on average and up to 0.7 (37 faces of 16 crystals), and five elements' mean surface energies within 21% of measurement; compounds' are untested."}, "notes": ["The surface stress is rough: in our test on one face of a metal, it went from 0.8 to 1.9 N/m with the mesh and the thickness.", "The cut leaves half of one plane on each side, and a face that ends in a whole plane can have very different values.", "The cut breaks 34.1 Sc–Hf (3.19 Å), 34.1 Sc–N (2.27 Å) and 22.7 Sc–Sc (3.19 Å) bonds per nm², for the two new faces together.", "The slab is bare and stoichiometric. A learned potential (PET-OMat) chose its cut and starting positions, from which r²SCAN relaxed it. A reconstruction may have been missed, and no other thickness was tried.", "The values leave out spin–orbit coupling."], "structure": {"cell": {"a": 3.188, "c": 15.632}, "sites": [["Sc", "3a", 0, 0, 0], ["Hf", "3b", 0, 0, 0.5], ["N", "6c", 0, 0, 0.2484]], "relaxed_in": "r²SCAN", "starting_structure": "a calculated one, made by putting other elements into a structure from the Materials Project or the Crystallography Open Database and relaxing it with the learned potential PET-OMat", "slab": {"atoms": 24, "thickness_A": 15.6, "surface_cell": {"a": 3.19, "b": 5.52, "gamma": 90.0}}}, "values": {"surface_energy_J_per_m2": 2.84, "work_function_eV": 3.66, "tensile_surface_stress_averaged_over_directions_N_per_m": 0.0, "outer_atoms_move_out_from_slab_middle_A": {"Sc": -0.2}}, "ground_state": {"method": "r²SCAN", "program": "dft", "energy_above_hull_meV_per_atom": 0, "magnetic_order": "none"}, "run_times": {"this_property": ["The learned potential PET-OMat, first guess at the structure, which DFT may not use (4 atoms): 9 s on 4 vCPUs (AMD EPYC).", "The learned potential PET-OMat, screening and relaxations of candidate slabs, 3 runs (at most 112 atoms): from 22 s (1 face) to 98 s (13 faces) on 16 vCPUs, summing to 2.5 min.", "r²SCAN relaxation in a fixed cell (28 atoms, 72 k-points, cell with vacuum, 6 steps): 2.1 min on 4 vCPUs (Intel Xeon Platinum 8124M).", "r²SCAN single point, 2 runs: 34 s (4 atoms, 4,437 k-points) and 3.4 min (28 atoms, 153 k-points, cell with vacuum) on 4 vCPUs (Intel Xeon).", "r²SCAN relaxation in a fixed cell, 3 runs (cell with vacuum): from 28 s (24 atoms, 84 k-points, 5 steps) to 86 s (48 atoms, 42 k-points, 6 steps) on 16 vCPUs (AMD EPYC), summing to 3.0 min.", "r²SCAN single point, 5 runs: from 18 s (8 atoms, 2,160 k-points) to 1.9 min (48 atoms, 90 k-points, cell with vacuum) on 16 vCPUs (AMD EPYC), summing to 4.3 min.", "r²SCAN single point (4 atoms, 4,080 k-points): 57 s on 4 vCPUs (AMD EPYC).", "Together these used 3.1 vCPU-hours.", "These runs were for 4 cuts of its faces together."]}}